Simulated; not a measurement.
{"formula": "La5ZnSe4", "space_group": "I4/mmm", "property": "orbital make-up of the electronic states", "method": {"name": "r²SCAN+rVV10, with Löwdin's projections of the states", "program": "our DFT code", "known_error": "In our tests on 61 crystals, our DFT code and VASP agreed within 0.05 eV on a centre and 1 point on a share nine times in ten, but another choice of orbitals often changes a share by 10 to 60% of itself, and typically moves a centre by 0.1 eV, or by 0.3 for an early metal's d and 0.7 for a metal's p."}, "notes": ["Our DFT code projects the states on free atoms' orbitals, made orthogonal by Löwdin's method, and our own script averages over energy, so counts and shares are approximate.", "A shell's centre is the mean energy of the middle 80% of its filled states, over all its element's atoms, and its marks are the means around their 10% and 90% points. Its count includes its share of the bonds, so a formally empty shell has one too.", "In our tests against measurement (in arXiv:1505.05245 and arXiv:2007.11150), r²SCAN put the d states of Zn and Cd 1.6 to 3.2 eV too high.", "Energies are from the Fermi level, and states are counted down to −12 eV, or −17 for La 5d, Zn 3d and Se 4p. A shell may have gaps between its marks, so its centre is a mean and needn't be a level. Weight in a distant band can pull a mark far out, and the centre too.", "Densities of states are of both spins, and are converged to about 5%, except beside narrow peaks and in dips. Those at the Fermi level are averaged over about 0.1 eV, so beside a steep edge they take in its tail.", "The rest of the states lies in shells that aren't named, such as most elements' outer s, or in no orbital, as between the atoms. Most metals' empty p shells aren't projected on, so their neighbours' counts and shares take in part of that weight.", "The d shell of La is wide enough to take in part of the neighbours' states, so its weight in the filled states and at the Fermi level can be too high.", "The f shell of La is empty in the free atom, so its count is mixed in from other states, and its weight in the filled states and at the Fermi level depends much on the projection.", "These states are calculated without spin–orbit coupling, which would split Se 4p."], "values": {"filled_shells": {"La 5d": {"electrons_per_atom": 2.2, "centre_eV": -2.63, "lower_mark_eV": null, "upper_mark_eV": -0.3}, "La 4f": {"electrons_per_atom": 0.2, "centre_eV": -2.26, "lower_mark_eV": -4.6, "upper_mark_eV": -0.1}, "Zn 3d": {"electrons_per_atom": 9.9, "centre_eV": -7.24, "lower_mark_eV": -7.3, "upper_mark_eV": -7.2}, "Se 4p": {"electrons_per_atom": 4.4, "centre_eV": -4.3, "lower_mark_eV": -5.2, "upper_mark_eV": -3.6}}, "states_at_the_fermi_level_per_eV_per_atom": 0.61, "mean_states_per_eV_per_atom_in_ranges_from_the_fermi_level": {"−1.5 to 0 eV": 0.46, "−0.3 to 0 eV": 0.59, "0 to 0.3 eV": 0.65, "0 to 1.5 eV": 1.13}, "shares_at_the_fermi_level_percent": {"La 5d": 74, "La 4f": 11, "Se 4p": 3, "the rest": 11}, "states_at_the_fermi_level_per_eV_per_atom_of_its_element": {"La 5d": 0.91, "La 4f": 0.14, "Zn 3d": 0.011, "Se 4p": 0.051}}, "structure": {"cell": {"a": 4.305, "c": 30.75}, "sites": [["La", "2a", 0, 0, 0], ["La", "4e", 0, 0, 0.1992], ["La", "4e", 0, 0, 0.3991], ["Zn", "2b", 0, 0, 0.5], ["Se", "4e", 0, 0, 0.1011], ["Se", "4e", 0, 0, 0.2993]], "relaxed_in": "r²SCAN+rVV10", "starting_structure": "a calculated one from the Alexandria database"}, "ground_state": {"method": "r²SCAN+rVV10", "program": "our DFT code", "energy_above_hull_meV_per_atom": 37, "magnetic_order": "none"}, "notes_on_the_results": {"notes": ["Part of La 5d lies far down, among the s bands, which pull its lower mark down to −7.7 eV, so that isn't given as a value.", "Within 1.5 eV of the Fermi level the density of states, per eV and atom and averaged over about 0.1 eV, is highest (4.31) at the upper end of that range. Within 1.5 eV of the Fermi level it is lowest (0.065) at the lower end of that range."]}, "run_times": {"this_property": ["Our DFT code, r²SCAN+rVV10 single point with density of states (10 atoms, 8×8×8 k-mesh, 16×16×16 k-mesh for the density of states): 63 s on 16 vCPUs (AMD EPYC)."]}}